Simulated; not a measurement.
{"fragment": "RuO3", "formula": "RuO3", "face": "Ru(10-11)", "about": "Part of a network of reactions for the thermal atomic layer deposition of Ru on itself. The slab was cut from the crystal at rev-vdW-DF2's lattice (a = 2.711, c = 4.276 Å), and is 6.5 Å thick, with its lowest 50% of atoms held. In rev-vdW-DF2 its surface energy is 10% above that of the lowest face that was tried, (0001). In rev-vdW-DF2's tests of this slab with Cl, CO and an adatom, a finer k-mesh than the energies' moved an energy of adsorption by up to 0.02 eV (1.0%), a wider cell (where the site was the same) by 0.008 eV (0.4%), and more held layers by 0.09 eV (4.8%), where the percentages are of those energies' mean size.", "method": "Plane-wave PAW DFT. rev-vdW-DF2 made the structures and vibrations, from starts that learned potentials proposed, and r²SCAN+rVV10, optB88-vdW and RPBE are single points on those structures. optB88-vdW is close kin to rev-vdW-DF2, so their agreement shows little, and RPBE has no dispersion, so it binds large fragments too weakly. A star marks what is adsorbed. Each fragment is alone in its cell on a clean face, where a film that grows is crowded and rough. Energies are electronic, with no zero-point energy unless they say so. The slab is Ru56, with its lowest 28 atoms held, in a cell of 0.93 nm² by 22.5 Å, with a dipole correction. Its k-mesh is 2×2 shifted for structures and 3×3 for energies, which are extrapolated from a Gaussian smearing of 0.2 eV. Each energy had a search for lower electronic states. rev-vdW-DF2's also tested for a magnet, and the other methods have spin only where it found one. Free molecules and solids were relaxed in rev-vdW-DF2 too, in cells and meshes of their own, and each method has one cutoff for them and the slab. Atoms count as bonded within 1.22 times the sum of their covalent radii plus 0.1 Å, and hollows of different stacking aren't told apart. Wavenumbers are with the slab held still, so by the reduced mass the stretch of a bond to one of its atoms is too low, by up to about half where that atom is much the lighter.", "search": "The learned potential PET-MAD relaxed 112 starts, which were made by docking it at random sites. It then tried 64 changes to the lowest. Another learned potential relaxed 144 more starts. DFT relaxed 5 of the proposed structures.", "known_errors": ["Against 9 binding energies of H, O and small molecules on Ru, Rh and Ir, derived from measurements, the mean absolute error was 0.33 eV (29% of the mean size) in rev-vdW-DF2, 0.49 (43%) in r²SCAN+rVV10, 0.33 (29%) in optB88-vdW and 0.29 (25%) in RPBE. In rev-vdW-DF2, all of them were too strong. RPBE's error is mostly that of NH₃ and two alkanes, which it binds too weakly or not at all. In rev-vdW-DF2, 7 differences between them of over 0.2 eV (0.61 on average) were 25% off, and 100% had the right sign. So rev-vdW-DF2 missed our pass mark (0.2 eV and 25%, with differences under 50% off and 85% right in sign). Trends between faces are barely tested. No measured case had a halogen, a precursor or a large ligand, or was on Mo or a compound.", "In all 26 whole reactions that were checked against tabulated enthalpies (of metal halides, carbonyls and RuO₄), all four methods put the way from the gaseous precursor to the film too far uphill, by a mean 1.6 to 1.9 eV a molecule (47% to 57% of the mean size). Their spread doesn't show this error, and how it's shared among the steps is unknown.", "A random 75 early fragments were searched again, about three times as hard and from another seed. In rev-vdW-DF2 that found a state over 0.1 eV lower (3% of a mean formation energy) in 6 of them, by at most 0.8 eV. The larger ones among them had had about 50 to 65 starts on PET-MAD, where later ones have 112."], "first_starts_that_became_something_else_on_PET-MAD": {"RuO2* + O*": 17, "RuO* + 2 O*": 1}, "adsorption_energy_eV": {"reaction": "RuO3(g) → RuO3*", "rev-vdW-DF2": -5.67, "r²SCAN+rVV10": -6.41, "optB88-vdW": -5.57, "RPBE": -3.97, "range": "2.44 eV, 45% of their mean size (0.84 eV without RPBE)", "signs": "agree"}, "formation_energy_eV": {"reaction": "Ru(solid) + 3 H2O(g) → RuO3* + 3 H2(g)", "rev-vdW-DF2": 0.38, "r²SCAN+rVV10": 0.3, "optB88-vdW": 0.19, "RPBE": 1.55, "range": "1.36 eV, 225% of their mean size (0.19 eV without RPBE)", "signs": "agree"}, "desorption": {"about": "Whole, by detailed balance with an ideal gas, assuming that every collision sticks with no barrier, on 15 sites a nm². It may react sooner. The adsorbate's atoms vibrate harmonically on a rigid slab, with imaginary modes and those under 50 cm⁻¹ raised to that, which understates the entropy of what is loosely bound.", "°C": [200, 300, 400], "rev-vdW-DF2_zero_point_change_on_adsorbing_eV": 0.03, "free_energy_of_adsorption_at_10_Pa_eV": {"rev-vdW-DF2": [-4.22, -3.93, -3.64], "r²SCAN+rVV10": [-4.96, -4.67, -4.38], "optB88-vdW": [-4.12, -3.82, -3.53], "RPBE": [-2.52, -2.23, -1.94]}, "log10_rate_constant_per_s": {"rev-vdW-DF2": [-41.2, -30.8, -23.5], "r²SCAN+rVV10": [-49.0, -37.3, -29.0], "optB88-vdW": [-40.0, -29.8, -22.7], "RPBE": [-23.1, -15.8, -10.8], "range": [25.9, 21.5, 18.2], "range_without_RPBE": [9.0, 7.5, 6.3]}}, "in_rev-vdW-DF2": {"bonded": "Ru to 4 Ru; O to 2 Ru (×3)", "bonds_to_the_slab_Å": {"Ru1–Ru(s)": [2.45, 2.53, 2.57, 2.61], "O2–Ru(s)": [2.02, 2.08], "O3–Ru(s)": [2.04, 2.07], "O4–Ru(s)": [2.05, 2.08]}, "own_bonds_Å": {"Ru1–O2": 2.02, "Ru1–O3": 2.0, "Ru1–O4": 2.02}, "bader_charge_e": -1.76, "bader_charges_e": {"Ru1": 0.8, "O2": -0.82, "O3": -0.88, "O4": -0.86}, "work_function_eV": {"clean": 5.2, "with_it": 5.27}, "d_band_centre_of_the_bonded_atoms_when_clean_eV": -1.38, "largest_move_of_a_slab_atom_Å": 0.18, "wavenumbers_cm-1": "136 149 201 223 270 304 327 345 400 476 498 546", "poses_and_their_eV_above_it_on_the_structures_mesh": [["Ru to 4 Ru; O to 2 Ru (×3)", 0.0], ["Ru to 4 Ru; O to 1 Ru; O to 2 Ru (×2)", 0.03], ["Ru to 4 Ru; O to 2 Ru (×2); O to 1 Ru", 0.03], ["Ru to 3 Ru; O to 2 Ru (×3)", 0.07], ["Ru to 3 Ru; O to 1 Ru (×2); O to 2 Ru", 0.13]], "structure_Å": "Ru1 0.00 0.00 1.53; O2 -0.10 -2.01 1.45; O3 1.91 0.59 1.47; O4 -2.01 -0.06 1.63; Ru(s) 1.03 1.34 -0.24; Ru(s) 0.97 -1.61 -0.21; Ru(s) -1.66 1.27 0.11; Ru(s) -1.65 -1.50 0.18; Ru(s) 3.20 -0.12 0.06"}, "run_times": ["a search for a fragment's poses with the learned potential PET-MAD (60 atoms): 330 s on 16 vCPUs (AMD EPYC).", "relaxations with a learned potential, and not DFT (60 atoms): 23 s on one shared H100.", "rev-vdW-DF2 relaxation of a slab, 6 runs (56 to 60 atoms): 27 to 264 s each on 16 vCPUs (AMD EPYC, Intel Xeon).", "rev-vdW-DF2 single point on a slab, with a search for lower electronic states, 4 runs (56 to 60 atoms): 19 to 302 s each on 16 vCPUs (AMD EPYC, Intel Xeon).", "r²SCAN+rVV10 single point on a slab, with a search for lower electronic states, 2 runs (56 to 60 atoms): 134 to 164 s each on 16 vCPUs (AMD EPYC, Intel Xeon).", "optB88-vdW single point on a slab, with a search for lower electronic states, 2 runs (56 to 60 atoms): 38 to 45 s each on 16 vCPUs (AMD EPYC).", "RPBE single point on a slab, with a search for lower electronic states, 2 runs (56 to 60 atoms): 52 to 65 s each on 16 vCPUs (Intel Xeon).", "rev-vdW-DF2 force constants of an adsorbate by finite differences in the DFT code (60 atoms): 372 s on 16 vCPUs (Intel Xeon)."]}